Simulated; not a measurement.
{"formula": "Rh2CuAl4", "space_group": "P4/mmm", "property": "plasma frequency and Fermi velocity", "method": {"name": "r²SCAN", "program": "The DFT code and BoltzTraP2 26.3.1", "known_error": "In our tests on 28 metals, its plasma frequencies missed the measured ones by 13% in the median and were mostly too high, most of all in the magnets Fe and FeSn, at 1.7 and 2.6 times the measured."}, "notes": ["BoltzTraP2 interpolated the bands from 3180 irreducible k-points. The sums over the Fermi surface are at 300 K, without spin–orbit coupling. The plasma frequency is Drude's, unscreened. All electrons are taken to have one mean free path λ, which isn't calculated. Correlations that make electrons heavier are left out."], "structure": {"cell": {"a": 4.161, "c": 5.896}, "sites": [["Rh", "1a", 0, 0, 0], ["Rh", "1d", 0.5, 0.5, 0.5], ["Cu", "1b", 0, 0, 0.5], ["Al", "4i", 0, 0.5, 0.2406]], "relaxed_in": "r²SCAN", "starting_structure": "a calculated one from the Alexandria database"}, "values": {"plasma_frequency_eV": 6.93, "rms_fermi_velocity_1e5_m_per_s": 8.08, "resistivity_times_mean_free_path_1e-16_ohm_m2": 8.59, "lowest_plasma_frequency_eV": 6.55, "highest_plasma_frequency_eV": 7.12, "resistivity_times_mean_free_path_along_best_axis_1e-16_ohm_m2": 8.15, "resistivity_times_mean_free_path_along_worst_axis_1e-16_ohm_m2": 9.65}, "ground_state": {"method": "r²SCAN", "program": "dft", "energy_above_hull_meV_per_atom": 107, "magnetic_order": "none"}, "notes_on_the_results": {"notes": ["The plasma frequency is 7.12 eV in the ab plane and 6.55 along c, with a root mean square of 6.93. On their own k-mesh, these sums have 0.41 states per eV and atom at the Fermi level.", "The resistivity times λ is 8.15 × 10⁻¹⁶ Ω m² in the ab plane and 9.65 along c, with a harmonic mean of 8.59."]}, "run_times": {"this_property": ["r²SCAN single point with band energies, 2 runs (7 atoms, 490 k-points): 9 s (bands at 84 k-points) and 10 s (bands at 189 k-points) on 4 vCPUs (AMD EPYC).", "r²SCAN single point with band energies, 8 runs (7 atoms, 490 k-points): from 6 s (bands at 320 k-points) to 17 s (bands at 1,590 k-points) on 16 vCPUs (AMD EPYC), summing to 73 s.", "BoltzTraP2, band interpolation and Boltzmann transport, 4 runs (7 atoms, 6 bands): from 10 s (84 irreducible k-points) to 18 s (1,224 irreducible k-points) on 4 vCPUs (AMD EPYC), summing to 49 s.", "BoltzTraP2, band interpolation and Boltzmann transport (7 atoms, 6 bands, 3,180 irreducible k-points): 52 s on 32 vCPUs (AMD EPYC).", "Together these used 52 vCPU-minutes."]}}